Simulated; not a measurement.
{"subject": "Diffusion of one W adatom on Cu(111) with Ru in a quarter of its top layer", "series": ["Adatoms on Cu(111) with Ru in a quarter of its top layer, in which the adatom changes", "W adatoms on Cu(111), with a solute in a quarter of its top layer, in which the solute changes"], "substrate": "The cell has Cu₆₀Ru₄ and one adatom, in 10.08 × 10.08 Å at 60°, and is 21.7 Å high. It was cut from the fcc crystal (a = 3.564 Å in PBEsol), with close-packed rows along x, and its lowest 32 atoms are held. The added element's arrangement is a chosen model, p(2×2), and wasn't compared with others, such as mixed, clustered or misfitted ones. The clean slab was relaxed in each semilocal method, also from one random shake, which found nothing lower by over 0.02 eV. No other reconstruction was tried, whatever the real face does.", "method": {"PBEsol": "Plane-wave PAW in the DFT code, with a cutoff of 420 eV (the middle of a smooth one), 3 × 3 k-points centred on Γ, Gaussian smearing of 0.15 eV extrapolated to zero, and a dipole correction. Spin is collinear, with a free moment. Each site and saddle is converged to 0.03 eV/Å on DFT's own forces, and each saddle's DFT curvature along its path is negative or nearly zero, unless a doubt says otherwise. Forces had an SCF tolerance of 1e-6 eV an atom, which is looser than the default. Each energy had the default, and the program's search for lower electronic states. In a magnetic slab that search keeps the order of the slab's moments.", "r²SCAN+rVV10": "Converged in the same way at its own lattice constant (-0.1%), with a cutoff of 450 eV. Its points began at PBEsol's, and it had no search of its own for other sites or paths.", "RPBE": "Converged in the same way at its own lattice constant (+3.1%), with a cutoff of 420 eV. Its points began at PBEsol's, and it had no search of its own for other sites or paths.", "search": "The learned potential PET-MAD-S v1.6.0, corrected to this case's 42 PBEsol points, proposed the structures. From 10 unlike places it found 4 sites and traced 7 paths between sites, and 6 exchanges with one surface atom, of which DFT followed the lowest if it came within about 0.6 eV of the hops. Every energy here is DFT's, but which sites a saddle joins, and the stability of each point in other directions, rest on that corrected potential.", "left_out": "The energies have no zero-point or thermal part, and no spin–orbit coupling. The cell is neutral, and the surface has no defects but those named."}, "known_errors": ["No measurement on a strained, capped, alloyed or partly covered metal was compared. Against 87 measured barriers on flat faces, mostly of metals, r²SCAN+rVV10's median error is 26% (0.08 eV), more often too high than too low, which misses our mark of 20%. Between cases that share an adatom or a substrate and differ by over 0.1 eV, it has the right order in 169 of 186 pairs, with a mean error of 47% of the mean difference. The measurements have errors too, and those of different laboratories sometimes differ severalfold. On the 67 that all three have, the median errors are 25% in r²SCAN+rVV10, 26% in PBEsol and 19% in RPBE.", "Against 26 measured adsorption energies of metal atoms, nearly all on metals, r²SCAN+rVV10's median error is 26% (0.53 eV; always guessing the measured median gives 15%), and it binds too strongly in 21. That misses our mark of 10%.", "A harder search from other starts, begun on another potential, was made for 24 random cases of this sort. It changed none of 31 barriers by over 0.03 eV, and 2 more had a value in only one of the searches. Rearranged structures are only met by chance, and it met one over 0.1 eV below the usual search's lowest in 1 of those cases. In one its lowest site was 1.6 eV (20%) higher.", "In 15 random cases on flat metals, two more layers with a finer k-mesh and more vacuum changed barriers by a mean of 0.01 eV (2% of their mean size) and at most 0.03 eV, and adsorption energies by a mean of 0.04 eV (1% or less of their mean size) and at most 0.14 eV. In 1 case the larger cell gave no barrier. In one more the two cells' lowest sites were unlike structures, 2.8 eV apart.", "In 11 random cases on flat metals, a wider cell changed barriers by a mean of 0.01 eV (3% of their mean size) and at most 0.07 eV, and adsorption energies by a mean of 0.04 eV (1% of their mean size) and at most 0.11 eV. In one more the two cells' lowest sites were unlike structures, 1.1 eV apart."], "meanings": "An adsorption energy is from the clean slab and the free atom, and is negative where the atom binds. A barrier for hopping is the highest saddle on the lowest route that was found from the adatom's lowest site to a copy of it, less that site's energy. A structure counts as rearranged, and not as a site, if an atom of the slab has left its place, or if the adatom lies over 2 Å below where it would touch the slab from above (by covalent radii). In an exchange the adatom takes a surface atom's place, and that atom becomes the adatom. Its barrier also counts from the lowest site.", "doubts": ["Some of these results are doubtful; see the notes after them."], "energies_eV": {"barrier for hopping, in the easiest direction": {"PBEsol": 0.419, "r²SCAN+rVV10": 0.531, "RPBE": 0.567}, "barrier for exchange with a surface atom": {"PBEsol": 0.972, "r²SCAN+rVV10": 0.96, "RPBE": 0.826}, "adsorption energy": {"PBEsol": -5.82, "r²SCAN+rVV10": -4.938, "RPBE": -4.671}, "energy after an exchange, from the adatom's lowest site": {"PBEsol": -2.19}, "adsorption energy in the rearranged structure": {"PBEsol": -6.696}}, "agreement_between_methods": ["The barrier for hopping spans 0.148 eV among these 3 methods, or 29% of their mean size.", "The adsorption energy spans 1.149 eV among these 3 methods, or 22% of their mean size.", "Of the easiest hop and exchange, the easiest hop is lower in PBEsol, r²SCAN+rVV10 and RPBE.", "They agree on the sign of each energy that more than one of them gives."], "rates_per_second": {"about": "At 25, 100, 250 and 400 °C, for crossing one copy of that saddle from the site that its barrier counts from, by transition-state theory with no tunnelling or recrossing. The prefactors haven't been checked against measurements, and an error of 0.1 eV in a barrier changes a rate 49-fold at 25 °C and 5.6-fold at 400 °C.", "hopping, in the easiest direction": {"prefactor": "6.2e12, 7.8e12, 1.1e13, 1.4e13 (assumed to be kT/h, so these rates may be tenfold off or more)", "PBEsol": "5.1e5, 1.7e7, 1.0e9, 1.0e10", "r²SCAN+rVV10": "6.6e3, 5.2e5, 8.4e7, 1.5e9", "RPBE": "1.6e3, 1.7e5, 3.8e7, 8.0e8", "fastest_over_slowest": "3.2e2, 1.0e2, 27, 13"}, "exchange with a surface atom": {"prefactor": "6.2e12, 7.8e12, 1.1e13, 1.4e13 (assumed to be kT/h, so these rates may be tenfold off or more)", "PBEsol": "2.3e-4, 5.8e-1, 4.7e3, 7.4e5", "r²SCAN+rVV10": "3.7e-4, 8.4e-1, 6.2e3, 9.1e5", "RPBE": "6.8e-2, 5.4e1, 1.2e5, 9.2e6", "fastest_over_slowest": "2.9e2, 94, 25, 12"}}, "routes_in_PBEsol": {"barrier for hopping, in the easiest direction": "Routes of this height span the whole plane. On the corrected potential one of them has 7 moves, of 0.6, 2.8, 0.5, 0.6, 0.7, 0.6 and 0.6 Å, and advances by (-2.5, -4.4) Å.", "barrier for exchange with a surface atom": "On the corrected potential the Cu atom that is pushed out ends 3.1 Å from where the adatom was."}, "sites_and_saddles_in_PBEsol": {"lowest site": {"place": "0.2 Å from an hcp hollow (above an atom of the second layer)", "nearest_neighbours_A": "1 Ru at 2.14, 2 Cu at 2.42", "height_over_the_clean_slab's_outermost_atom_A": 1.75, "most_displaced_atom_of_the_slab": "Cu, by 0.10 Å", "adatom's_Bader_charge_e": 0.44, "adatom's_Hirshfeld_moment_muB": 0.89, "cell's_moment_muB": 2.55, "change_in_the_work_function_eV": -0.78, "atoms_around_the_adatom_A": "W 0.00 0.00 0.00; Ru 1.09 0.62 -1.73; Cu -1.55 0.65 -1.74; Cu -0.22 -1.67 -1.74; Cu -0.21 2.81 -1.69; Cu 2.33 -1.59 -1.69; Cu -2.71 -1.57 -1.71; Cu -0.21 -0.13 -3.84; Cu 2.31 2.81 -1.74; Cu 3.59 0.59 -1.74"}, "saddle of the hop": {"energy_over_the_lowest_site_eV": 0.419, "nearest_neighbours_A": "1 Ru at 2.25, 1 Cu at 2.28, 1 Cu at 2.41", "height_over_the_clean_slab's_outermost_atom_A": 1.42, "most_displaced_atom_of_the_slab": "Cu, by 0.72 Å", "adatom's_Bader_charge_e": 0.52, "adatom's_Hirshfeld_moment_muB": 0.45, "cell's_moment_muB": 0.44, "change_in_the_work_function_eV": -0.56, "adatom's_rough_share_of_the_motion_along_the_path": 0.45, "atoms_around_the_adatom_A": "W 0.00 0.00 0.00; Ru -1.83 -0.56 -1.19; Cu 0.50 -1.20 -1.88; Cu -0.85 1.75 -1.42; Cu 1.61 1.59 -1.30; Ru 2.80 -0.62 -1.34; Cu -0.90 -2.97 -1.29; Cu 0.43 0.77 -3.46; Cu 1.79 -2.98 -1.28; Cu -3.34 1.52 -1.40; Cu -0.95 -1.38 -3.61; Cu -2.08 0.83 -3.47; Ru 0.44 3.84 -1.45"}, "saddle of the exchange": {"energy_over_the_lowest_site_eV": 0.972, "nearest_neighbours_A": "1 Ru at 2.16, 1 Cu at 2.36, 1 Cu at 2.38", "height_over_the_clean_slab's_outermost_atom_A": 1.5, "most_displaced_atom_of_the_slab": "Cu, by 1.92 Å, with its neighbours 1 Cu at 2.29, 1 W at 2.36, 1 Ru at 2.42 Å", "adatom's_Bader_charge_e": 0.56, "adatom's_Hirshfeld_moment_muB": 0.76, "cell's_moment_muB": 0.91, "change_in_the_work_function_eV": -0.48, "adatom's_rough_share_of_the_motion_along_the_path": 0.4, "atoms_around_the_adatom_A": "W 0.00 0.00 0.00; Ru 1.21 0.93 -1.52; Cu 0.26 -2.35 0.03; Cu -1.40 1.05 -1.61; Cu -2.36 -1.17 -1.36; Cu 2.36 -1.31 -1.28; Cu -0.02 3.16 -1.47; Cu -0.06 0.21 -3.60; Ru -1.26 -3.42 -1.53; Cu 3.72 0.88 -1.50; Cu 1.27 -3.57 -1.62; Cu 1.19 -1.94 -3.51"}, "end of the exchange": {"energy_over_the_lowest_site_eV": -2.19, "nearest_neighbours_A": "1 Ru at 2.35, 1 Ru at 2.46, 1 Cu at 2.51, 1 Cu at 2.56, 1 Cu at 2.57, 2 Cu at 2.58, 1 Cu at 2.59, 1 Cu at 2.60, 1 Cu at 2.65", "height_over_the_clean_slab's_outermost_atom_A": 0.02, "most_displaced_atom_of_the_slab": "Cu, by 2.50 Å, with its neighbours 1 Cu at 2.39, 1 Ru at 2.47, 1 W at 2.51 Å", "place": "in the place of the atom that it pushed out", "adatom's_Bader_charge_e": 0.68, "adatom's_Hirshfeld_moment_muB": 0.0, "change_in_the_work_function_eV": -0.4, "atoms_around_the_adatom_A": "W 0.00 0.00 0.00; Ru 1.19 2.03 0.07; Ru -1.22 -2.13 0.07; Cu 0.27 -1.55 1.96; Cu -1.34 2.18 0.03; Cu 0.00 1.43 -2.14; Cu -1.25 -0.77 -2.12; Cu -2.58 0.01 0.03; Cu 1.29 -0.78 -2.10; Cu 2.60 -0.09 0.04; Cu 1.35 -2.28 -0.04; Cu 2.53 1.40 -2.07; Cu -2.52 1.42 -2.08; Cu 0.01 -2.96 -2.08"}, "other site 1": {"energy_over_the_lowest_site_eV": 0.012, "place": "0.2 Å from a bridge", "nearest_neighbours_A": "1 Ru at 2.13, 1 Cu at 2.37", "height_over_the_clean_slab's_outermost_atom_A": 1.73, "most_displaced_atom_of_the_slab": "Cu, by 0.20 Å", "adatom's_Bader_charge_e": 0.43, "adatom's_Hirshfeld_moment_muB": 0.79, "cell's_moment_muB": 2.25, "change_in_the_work_function_eV": -0.77, "atoms_around_the_adatom_A": "W 0.00 0.00 0.00; Ru 1.18 0.13 -1.77; Cu -1.52 0.13 -1.82; Cu -0.17 -2.07 -1.55; Cu -0.17 2.28 -1.54; Cu 2.41 -2.08 -1.69; Cu 2.38 2.33 -1.71; Cu -2.68 -2.07 -1.70; Cu -0.15 -0.62 -3.84; Cu -2.70 2.32 -1.71; Cu 3.66 0.10 -1.72"}, "other site 2": {"energy_over_the_lowest_site_eV": 0.021, "place": "0.3 Å from an fcc hollow (above no atom of the second layer)", "nearest_neighbours_A": "1 Ru at 2.13, 2 Cu at 2.43", "height_over_the_clean_slab's_outermost_atom_A": 1.75, "most_displaced_atom_of_the_slab": "Cu, by 0.11 Å", "adatom's_Bader_charge_e": 0.44, "adatom's_Hirshfeld_moment_muB": 0.88, "cell's_moment_muB": 2.42, "change_in_the_work_function_eV": -0.78, "atoms_around_the_adatom_A": "W 0.00 0.00 0.00; Ru -1.05 -0.60 -1.76; Cu 1.59 -0.62 -1.72; Cu 0.25 1.70 -1.72; Cu 0.26 -2.76 -1.68; Cu -2.27 1.62 -1.69; Cu 2.77 1.61 -1.72; Cu -2.30 -2.77 -1.74; Cu -3.55 -0.59 -1.74; Cu 0.25 -1.31 -3.85; Cu -1.02 0.89 -3.85; Cu 1.49 0.87 -3.80"}, "rearranged structure": {"energy_over_the_lowest_site_eV": -0.877, "nearest_neighbours_A": "2 Ru at 2.33, 1 Cu at 2.41, 2 Cu at 2.58", "height_over_the_clean_slab's_outermost_atom_A": 1.01, "most_displaced_atom_of_the_slab": "Cu, by 1.69 Å, with its neighbours 1 Cu at 2.26, 2 Cu at 2.29, 2 Cu at 2.37, 1 W at 2.41, 1 Ru at 2.57, 2 Ru at 2.67 Å", "adatom's_Bader_charge_e": 0.6, "adatom's_Hirshfeld_moment_muB": 0.0, "change_in_the_work_function_eV": -0.37, "atoms_around_the_adatom_A": "W 0.00 0.00 0.00; Ru 0.77 1.96 -0.99; Ru -1.31 -1.65 -0.99; Cu -1.66 0.96 -1.45; Cu 1.17 -2.12 -0.88; Cu 2.43 0.05 -0.88; Cu -3.01 0.00 0.13; Cu -1.50 2.61 0.14; Cu 0.97 -0.56 -2.88; Cu -1.50 -0.60 -3.22; Cu -0.23 1.60 -3.22; Cu 2.29 1.56 -3.06; Cu -0.21 -2.76 -3.06"}}, "clean_surface": {"work_function_eV": {"PBEsol": 5.05, "r²SCAN+rVV10": 4.98, "RPBE": 4.72}, "top_layer's_d_band_centre_from_the_Fermi_level_eV": {"PBEsol": {"Cu": -2.46, "Ru": -1.03}}, "largest_Hirshfeld_moment_of_an_atom_muB": {"PBEsol": 0.0, "r²SCAN+rVV10": 1.51, "RPBE": 1.06}}, "free_atom": {"moment_muB": {"PBEsol": 6.0, "r²SCAN+rVV10": 6.0, "RPBE": 6.0}, "note": "Each is that method's lowest state, while the real atom has 4 unpaired electrons (by ASE's table)."}, "notes_on_the_results": {"doubts": ["The search met a structure in which the atom has gone beneath the surface, or displaced or reacted with its atoms, and which is 0.88 eV lower in PBEsol. So any barriers are those of a metastable adatom, and the barrier to that structure, which wasn't calculated, may be lower.", "The clean slab is magnetic in r²SCAN+rVV10 (up to 1.51 μB on an atom) and RPBE (up to 1.06 μB on an atom), but not in PBEsol. That magnetism may be an error of the functional, which its values then carry."]}, "run_times": ["r²SCAN+rVV10 relaxation of a bulk metal in the DFT code (1 atoms): 8 s on 8 vCPUs (AMD EPYC).", "r²SCAN+rVV10 relaxation of a clean slab (64 atoms): 761 s on 16 vCPUs (AMD EPYC).", "PBEsol relaxation of a bulk metal in the DFT code (1 atoms): 7 s on 8 vCPUs (AMD EPYC).", "PBEsol relaxation of a clean slab, 2 runs (64 atoms): 64 to 270 s each on 16 vCPUs (AMD EPYC).", "search for sites and paths on the learned potential PET-MAD-S v1.6.0 (65 atoms): 415 s on 8 vCPUs (Intel Xeon).", "PBEsol single points that steer the search in the DFT code, 10 runs (65 atoms): 131 to 548 s each on 16 vCPUs (AMD EPYC, Intel Xeon).", "search for sites and paths on the learned potential PET-MAD-S v1.6.0, corrected to the DFT points so far, 7 runs (65 atoms): 392 to 885 s each on 8 vCPUs (AMD EPYC, Intel Xeon).", "PBEsol points that settle a minimum, and its search for lower states, in the DFT code, 7 runs (65 atoms): 303 to 948 s each on 16 vCPUs (AMD EPYC, Intel Xeon).", "PBEsol points that settle a saddle, and its search for lower states, in the DFT code, 3 runs (65 atoms): 291 to 1,619 s each on 16 vCPUs (AMD EPYC, Intel Xeon).", "PBEsol single point of a clean slab, with the search for lower states, in the DFT code (64 atoms): 280 s on 16 vCPUs (AMD EPYC).", "PBEsol states of a free atom in the DFT code (1 atoms): 13 s on 8 vCPUs (AMD EPYC).", "r²SCAN+rVV10 single point of a clean slab, with the search for lower states, in the DFT code (64 atoms): 885 s on 16 vCPUs (AMD EPYC).", "r²SCAN+rVV10 states of a free atom in the DFT code (1 atoms): 31 s on 8 vCPUs (AMD EPYC).", "r²SCAN+rVV10 points that settle a saddle, and its search for lower states, in the DFT code, 2 runs (65 atoms): 1,299 to 3,408 s each on 16 vCPUs (AMD EPYC, Intel Xeon).", "r²SCAN+rVV10 points that settle a minimum, and its search for lower states, in the DFT code, 3 runs (65 atoms): 984 to 1,549 s each on 16 vCPUs (AMD EPYC, Intel Xeon).", "RPBE relaxation of a bulk metal in the DFT code (1 atoms): 6 s on 8 vCPUs (AMD EPYC).", "RPBE relaxation of a clean slab, 2 runs (64 atoms): 58 to 829 s each on 16 vCPUs (AMD EPYC).", "RPBE single point of a clean slab, with the search for lower states, in the DFT code (64 atoms): 808 s on 16 vCPUs (AMD EPYC).", "RPBE states of a free atom in the DFT code (1 atoms): 13 s on 8 vCPUs (AMD EPYC).", "RPBE points that settle a saddle, and its search for lower states, in the DFT code, 2 runs (65 atoms): 819 to 1,577 s each on 16 vCPUs (AMD EPYC, Intel Xeon).", "RPBE points that settle a minimum, and its search for lower states, in the DFT code, 3 runs (65 atoms): 1,290 to 2,465 s each on 16 vCPUs (Intel Xeon)."]}